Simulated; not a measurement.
{"formula": "RbNpSeS", "space_group": "R3m", "property": "band gap", "method": {"name": "HSE06, without phonons or spin–orbit coupling", "program": "dft", "known_error": "We have no test on such magnets, and in our tests on four magnetic dioxides of actinides HSE06 missed the measured gap by 0.3 eV on average."}, "notes": ["HSE06 with spin–orbit coupling isn't set up here for magnets.", "Spin–orbit coupling, which is left out, splits a partly filled f shell, and may change this gap markedly.", "The remaining notes are on the crystal's structure and ground state.", "A partly filled 5f shell has several states in r²SCAN, and a calculation can end in one that is up to 0.1 eV per atom above the lowest, with another gap and another ranking of the magnetic orders.", "The ground state's moments on neptunium are the spins alone, without the orbital moments that spin–orbit coupling brings. The real moments on neptunium, and their order, may be quite different, or they may vanish.", "r²SCAN puts the filled 5f levels of neptunium too high and the empty ones too low, so the real gap may be much wider than r²SCAN's.", "The ground state's two gaps alone don't show whether spin–orbit coupling has inverted the bands.", "r²SCAN+rVV10 can choose the wrong magnetic order, or give one to a crystal that really has none."], "caution": "The crystal's structure or ground state is in some doubt; see the notes after the results.", "structure": {"cell": {"a": 4.221, "c": 23.664}, "sites": [["Rb", "3a", 0, 0, 0], ["Np", "3a", 0, 0, 0.1741], ["Se", "3a", 0, 0, 0.7702], ["S", "3a", 0, 0, 0.5696]], "relaxed_in": "r²SCAN+rVV10", "starting_structure": "a calculated one from the Alexandria database"}, "values": {"band_gap_eV": 1.55, "gap_type": null, "least_direct_gap_eV": null, "band_gap_with_spin_orbit_eV": null}, "ground_state": {"method": "r²SCAN+rVV10", "program": "dft", "energy_above_hull_meV_per_atom": 21, "band_gap_eV": 0.71, "band_gap_with_spin_orbit_eV": 0.39, "magnetic_order": "ferromagnetic", "kind_of_order_is_decided_in_this_method": false}, "notes_on_the_results": {"notes": ["Whether the gap is direct is left open, since the calculated cell, of 16 atoms, is nearly 4 copies of a smaller one, whose bands it folds together.", "The remaining notes are on the crystal's structure and ground state.", "The magnetic order is undecided, since an order that lay near or below parallel spins in rougher runs has no final run on this structure.", "The gap depends on the magnetic order: on the k-points of the final runs in r²SCAN+rVV10, an order with opposed spins at +17.2 meV per Np has a gap about 0.5 eV wider than the given order's."]}, "run_times": {"this_property": ["HSE06 single point with band energies (16 atoms, 20 k-points, bands at 6 k-points, spin-polarised): 58 min on 16 vCPUs (Intel Xeon).", "HSE06 single point with band energies (16 atoms, 20 k-points, bands at 6 k-points, spin-polarised): 77 min on 32 vCPUs (Intel Xeon).", "PBEsol+U single point, 2 runs (16 atoms, 6 k-points, spin-polarised): 55 to 96 s each on 4 vCPUs (Intel Xeon).", "PBEsol+U search for the lowest filling of the orbitals (16 atoms, 6 k-points, spin-polarised, light settings): 1.8 min on 4 vCPUs (Intel Xeon).", "Together these used 57 vCPU-hours."]}}